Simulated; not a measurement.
{"formula": "YHSe", "space_group": "P-6m2", "property": "large polarons", "method": {"name": "r²SCAN, by Fröhlich's model and Feynman's solution of it, from the band masses, the Born charges and the vibrations at Γ", "program": "dft", "known_error": "In our tests on six simple semiconductors and halides, the electrons' coupling lay within 20% of the value that follows from measurements in five (listed by Devreese, arXiv:cond-mat/0004497) and was half of it in CuCl (whose measured phonon we took from memory), and holes, edges of d or f bands and compounds of Pb, Bi or Po weren't tested."}, "notes": ["Spin–orbit coupling is left out. Where an edge is made of the levels of Se, other than s levels, it can change that carrier's mass severalfold, and the other values change with the mass.", "Masses are in electron masses, at the polar phonons' energy from each band edge, and α is the Fröhlich coupling. The model leaves out short-range forces, which can trap a carrier whatever its α.", "The remaining notes are on the crystal's structure and ground state.", "The gap in r²SCAN is typically 20 to 30% too narrow, by our tests."], "structure": {"cell": {"a": 3.839, "c": 3.919}, "sites": [["Y", "1a", 0, 0, 0], ["H", "1c", "1/3", "2/3", 0], ["Se", "1f", "2/3", "1/3", 0.5]], "relaxed_in": "r²SCAN", "starting_structure": "a calculated one from the Materials Project"}, "values": {"electron_frohlich_coupling": 0.527, "electron_polaron_binding_meV": 27, "electron_polaron_mass_m_e": 0.3, "hole_frohlich_coupling": 0.524, "hole_polaron_binding_meV": 26, "hole_polaron_mass_m_e": 0.27, "mean_longitudinal_polar_phonon_meV": 51}, "ground_state": {"method": "r²SCAN", "program": "dft", "energy_above_hull_meV_per_atom": 0, "magnetic_order": "none"}, "notes_on_the_results": {"notes": ["ε∞ is 7.81 and ε₀ is 13.8, and 1/ε∞ − 1/ε₀, as a mean over directions, is 0.0554. The longitudinal polar modes that screen most lie between 27 and 147 meV. One mean stands for them only roughly.", "Electrons, at Γ: the conductivity mass is 0.27, and α uses ⟨√m⟩² = 0.29. Summed over the polar modes, α is 0.53, and with a mean phonon of 50 meV the length √(ħ/2mω) is 16.2 Å. The polaron is bound by 26.8 meV, and its mass is 0.30.", "Holes, at A: the conductivity mass is 0.25, and α uses ⟨√m⟩² = 0.28. Summed over the polar modes, α is 0.52, and with a mean phonon of 50 meV the length √(ħ/2mω) is 16.5 Å. The polaron is bound by 26.3 meV, and its mass is 0.27. With the band's anisotropy, the coupling is taken to add to the polaron's mass as α = 0.60 would in a round band. By direction and band, the masses run from about 0.18 to 0.97 or more, so one mass stands for them only roughly.", "The remaining notes are on the crystal's structure and ground state.", "An estimate puts this formula's other structure higher. It rests on a stored DFT result in the DFT code's r²SCAN+rVV10, shifted by a fit to the scale of the DFT code's r²SCAN. Only the shift depends on a structure that a learned potential relaxed."]}, "run_times": {"this_property": ["r²SCAN DFPT Γ-point phonons, permittivity and Born charges with their ground state (3 atoms, 7×7×7 k-mesh, further k-points of its own for the field's response): 17 s on 4 vCPUs (AMD EPYC).", "r²SCAN single point with band energies, 2 runs (3 atoms, 6×6×6 k-mesh, bands at 42 k-points): 5 to 6 s each on 4 vCPUs (AMD EPYC).", "Together these used 1.9 vCPU-minutes."]}}